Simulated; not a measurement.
{"series": "Decomposition of Ru(L)3 in the gas", "what_changes": "the ligand L", "about": "These values are gathered from the members' own records, and the series may have further members that aren't given here. A pair of members is compared in the methods that have both. The methods disagree on it if two put it in opposite orders, each by more than any stated margin, and it's otherwise too close to tell if one is within that margin. Signs are counted likewise. A percentage is null where the mean size is within the margin. Agreement between methods doesn't show that they're right.", "quantities": [{"quantity": "log10 of the forward rate per second of the first step of decomposition, or of a ceiling on it, at 300 °C", "methods_and_checks": ["Single points in Gaussian bases in the DFT code, on PBE0-D3(BJ) structures, for the single steps that a search with the learned potential OrbMol-v2 found likeliest. Saddles have transition-state theory's rates, and bonds that break without one a ceiling, from rejoining at every collision. The rates are for 10 Pa of the vapour in 100 Pa of N2, and are forward ones alone, so less is lost where the products rejoin. Surfaces, chains and routes of several steps aren't counted, and can be far faster. Against 5 measured rates of silanes' and aluminium alkyls' eliminations at high pressure, the rates were off by a mean factor of 18.1 in ωB97M-V, 19.8 in PBE0-D3(BJ) and 86.0 in r²SCAN-D4. As free-energy barriers, in ωB97M-V, 8 differences between them of over 0.2 eV (0.68 on average) were 29% off, and 100% had the right sign. So ωB97M-V missed our pass mark (tenfold, with differences under 50% off and 85% right in sign). No transition metal's rate was checked, nor the slowing at low pressure."], "members": [{"member": "Ru(acac)3", "note": "In ωB97M-V at 300 °C the fastest is Ru(acac)3 → Ru(CH3C(O)CHCO)(acac)2 + CH3, which has only a ceiling. It's for single molecules, with no oligomer counted.", "ωB97M-V": -6.0, "PBE0-D3(BJ)": -5.6, "r²SCAN-D4": -3.1, "ωB97M(2)": -4.5}, {"member": "RuCl3", "note": "In ωB97M-V at 300 °C the fastest is RuCl3 → RuCl2 + Cl, which has only a ceiling. It's for single molecules, with no oligomer counted. Its own record has doubts.", "ωB97M-V": -8.0, "PBE0-D3(BJ)": -9.2, "r²SCAN-D4": -12.0, "ωB97M(2)": -9.0, "CCSD(T)": -8.0}, {"member": "RuF3", "note": "In ωB97M-V at 300 °C the fastest is RuF3 → RuF2 + F, which has only a ceiling. It's for single molecules, with no oligomer counted. Its own record has doubts.", "ωB97M-V": -15.5, "PBE0-D3(BJ)": -15.2, "r²SCAN-D4": -18.0, "ωB97M(2)": -15.6, "CCSD(T)": -14.3}, {"member": "RuI3", "note": "In ωB97M-V at 300 °C the fastest is RuI3 → RuI2 + I, which has only a ceiling. It's for single molecules, with no oligomer counted. Its own record has doubts.", "ωB97M-V": -0.2, "PBE0-D3(BJ)": -2.7, "r²SCAN-D4": -4.9, "ωB97M(2)": -3.3, "CCSD(T)": -2.6}, {"member": "RuO3", "note": "In ωB97M-V at 300 °C the fastest is RuO3 → RuO2 + O, which has only a ceiling. It's for single molecules, with no oligomer counted. Its own record has doubts.", "ωB97M-V": -21.2, "PBE0-D3(BJ)": -21.7, "r²SCAN-D4": -28.9, "ωB97M(2)": -27.3, "CCSD(T)": -26.6}], "agreement": {"margin": 0.5, "all methods": {"on_each_member's_sign": {"agree": 4, "disagree": 0, "too_close_to_tell": 1}, "on_each_pair's_order": {"agree": 9, "disagree": 1}}, "PBE0-D3(BJ) against ωB97M-V": {"on_each_member's_sign": {"agree": 4, "disagree": 0, "too_close_to_tell": 1}, "on_each_pair's_order": {"agree": 10, "disagree": 0}, "mean_difference": -0.7, "mean_absolute_difference_as_percent_of_the_mean_size": 9.6, "mean_absolute_difference_in_changes_between_members_as_percent_of_their_mean_size": 14.2}, "r²SCAN-D4 against ωB97M-V": {"on_each_member's_sign": {"agree": 4, "disagree": 0, "too_close_to_tell": 1}, "on_each_pair's_order": {"agree": 9, "disagree": 1}, "mean_difference": -3.2, "mean_absolute_difference_as_percent_of_the_mean_size": 42.8, "mean_absolute_difference_in_changes_between_members_as_percent_of_their_mean_size": 45.4}, "ωB97M(2) against ωB97M-V": {"on_each_member's_sign": {"agree": 4, "disagree": 0, "too_close_to_tell": 1}, "on_each_pair's_order": {"agree": 10, "disagree": 0}, "mean_difference": -1.76, "mean_absolute_difference_as_percent_of_the_mean_size": 23.2, "mean_absolute_difference_in_changes_between_members_as_percent_of_their_mean_size": 35.3}, "CCSD(T) against ωB97M-V": {"on_each_member's_sign": {"agree": 3, "disagree": 0, "too_close_to_tell": 1}, "on_each_pair's_order": {"agree": 6, "disagree": 0}, "mean_difference": -1.65, "mean_absolute_difference_as_percent_of_the_mean_size": 20.0, "mean_absolute_difference_in_changes_between_members_as_percent_of_their_mean_size": 31.5}}}]}